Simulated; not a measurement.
{"formula": "Mg3IrCu2", "space_group": "P-3m1", "property": "Bader charges", "method": {"name": "r²SCAN, with Bader's analysis of the density", "program": "our DFT code", "known_error": "In our tests on over 100 crystals, our DFT code's and VASP's mean charges of an element differed by 0.01 e in the median, and by about 0.3 e at most, in perchlorates, where our DFT code's match a calculation with all the electrons."}, "notes": ["Sites are numbered by element in the order of the structure's list, and are given only where an element's atoms differ by 0.05 e or more.", "A Bader charge is not an oxidation state: in a salt it's usually smaller, and in an alloy it also counts how the atoms share the space.", "Our own script averages the atoms' charges, and gives any maximum of the density on a bond between two like atoms of a non-metal or metalloid to those atoms.", "Electrons between the atoms, as in an electride, count as an atom's unless the density has a maximum there.", "The values leave out spin–orbit coupling."], "values": {"mean_charges_e": {"Mg": 1.58, "Ir": -2.56, "Cu": -1.09}, "charges_of_unlike_sites_e": {"Cu1": -0.75, "Cu2": -1.52, "Cu3": -1.05}, "mean_basin_volumes_Å3": {"Mg": 5.4, "Ir": 31.3, "Cu": 21.1}}, "structure": {"cell": {"a": 4.386, "c": 10.772}, "sites": [["Mg", "2c", 0, 0, 0.2476], ["Mg", "2d", "1/3", "2/3", 0.082], ["Mg", "2d", "1/3", "2/3", 0.5834], ["Ir", "2d", "1/3", "2/3", 0.8319], ["Cu", "1a", 0, 0, 0], ["Cu", "1b", 0, 0, 0.5], ["Cu", "2d", "1/3", "2/3", 0.3263]], "relaxed_in": "r²SCAN", "starting_structure": "a calculated one from the Alexandria database"}, "ground_state": {"method": "r²SCAN", "program": "our DFT code", "energy_above_hull_meV_per_atom": 58, "magnetic_order": "none"}, "run_times": {"this_property": ["Our DFT code, r²SCAN single point with Bader charges (12 atoms, 605 k-points): 34 s on 4 vCPUs (AMD EPYC)."]}}